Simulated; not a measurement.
{"formula": "Rb3Ta2AsS11", "space_group": "Cc", "property": "relaxed structure and ground state", "method": {"name": "revPBE+D3", "program": "dft", "in_general": "The crystal is relaxed with density functional theory in a plane-wave PAW code, using revPBE+D3, with spin. That is revPBE, a GGA functional, with the D3(BJ) correction for dispersion forces. DFT starts from a learned potential's guess (PET-MAD or PET-OMat) where that lies near the starting structure, and from the starting structure too where the guess goes far. A few collinear magnetic orders are tried wherever a moment survives, and the relaxation keeps the starting symmetry unless such an order lowers it. All this is at 0 K, for perfectly ordered crystals, without zero-point energy, spin–orbit coupling or a Hubbard U."}, "values": {"volume_Å3_per_atom": 25.23, "density_g_per_cm3": 4.05, "formation_energy_eV_per_atom": -0.885, "band_gap_eV": 1.82, "least_direct_gap_eV": 1.9, "magnetic_order": "none"}, "structure": {"cell": {"a": 14.395, "b": 12.709, "c": 9.496, "beta": 99.02}, "sites": [["Rb", "4a", 0, 0.0665, 0], ["Rb", "4a", 0.1151, 0.4203, 0.7545], ["Rb", "4a", 0.2472, 0.0793, 0.6676], ["Ta", "4a", 0.2007, 0.2308, 0.2746], ["Ta", "4a", 0.3836, 0.2942, 0.0845], ["As", "4a", 0.4667, 0.1598, 0.8208], ["S", "4a", 0.0321, 0.1683, 0.6753], ["S", "4a", 0.095, 0.3079, 0.0723], ["S", "4a", 0.1183, 0.342, 0.4297], ["S", "4a", 0.1316, 0.0823, 0.3291], ["S", "4a", 0.2024, 0.2105, 0.0153], ["S", "4a", 0.2967, 0.4604, 0.0334], ["S", "4a", 0.3051, 0.4068, 0.242], ["S", "4a", 0.334, 0.2507, 0.4719], ["S", "4a", 0.3673, 0.1661, 0.297], ["S", "4a", 0.3997, 0.3197, 0.8295], ["S", "4a", 0.3964, 0.103, 0.0102]], "relaxed_in": "revPBE+D3", "starting_structure": "a measured one from the Crystallography Open Database", "before_relaxation": {"space_group": "Cc", "cell": {"a": 14.44, "b": 12.801, "c": 9.569, "beta": 99.29}, "sites": [["Rb", "4a", 0, 0.0663, 0], ["Rb", "4a", 0.1193, 0.4194, 0.7569], ["Rb", "4a", 0.2507, 0.0773, 0.6703], ["Ta", "4a", 0.2014, 0.2295, 0.277], ["Ta", "4a", 0.3872, 0.2915, 0.0916], ["As", "4a", 0.4683, 0.1561, 0.8298], ["S", "4a", 0.0332, 0.1669, 0.6801], ["S", "4a", 0.0978, 0.3037, 0.073], ["S", "4a", 0.1197, 0.3425, 0.4296], ["S", "4a", 0.1335, 0.0831, 0.33], ["S", "4a", 0.2045, 0.2077, 0.0213], ["S", "4a", 0.3, 0.4543, 0.0349], ["S", "4a", 0.306, 0.4042, 0.241], ["S", "4a", 0.3334, 0.2501, 0.4741], ["S", "4a", 0.3675, 0.1667, 0.303], ["S", "4a", 0.4019, 0.3134, 0.838], ["S", "4a", 0.4046, 0.1026, 0.0206]]}}, "measured": ["Measured at 100 K: a = 14.440 Å, b = 12.801 Å, c = 9.569 Å and β = 99.29° (Bera et al., Journal of the American Chemical Society, 2008; COD 4101694). The relaxed volume is 1.7% smaller. In the measured cell, the relaxed fractional coordinates put every atom within 0.10 Å of its measured place."], "notes_on_the_results": {"notes": ["Relaxed Rb₃Ta₂AsS₁₁: space group Cc, 34 atoms in the primitive cell, 25.23 Å³ per atom, 4.05 g/cm³", "Neighbours: Rb1 has 11 S at 3.28 to 3.92 Å [1 more S at 4.21 Å]. Rb2 has 11 S at 3.25 to 3.91 Å and 1 As at 3.83 Å [1 more S at 4.24 Å]. Rb3 has 10 S at 3.18 to 3.97 Å and 1 As at 3.42 Å [2 more S at 4.29 to 4.30 Å]. Ta1 has 7 S at 2.23 to 2.74 Å [distorted TaS₇ pentagonal bipyramid]. Ta2 has 7 S at 2.23 to 2.80 Å [distorted TaS₇ pentagonal bipyramid]. As has 3 S (2 at 2.26 and 1 at 2.31 Å) and 2 Rb at 3.42 and 3.83 Å. S1 and S4 have 1 Ta at 2.23 Å and 4 Rb at 3.18 to 3.46 Å. S2 has 1 S at 2.12 Å, 1 Ta at 2.46 Å (S–S–Ta 65°) and 3 Rb (2 at 3.39 and 1 at 3.85 Å). S3 has 1 As at 2.26 Å, 1 Ta at 2.47 Å (As–S–Ta 104°) and 2 Rb at 3.25 and 3.44 Å. S5 has 1 S at 2.12 Å, 2 Ta at 2.48 and 2.80 Å and 4 Rb at 3.42 to 3.97 Å. S6 and S8 have 1 S at 2.08 to 2.10 Å, 1 Ta at 2.46 to 2.48 Å (S–S–Ta 65 to 66°) and 2 Rb at 3.24 to 3.45 Å. S7 and S9 have 1 S at 2.08 to 2.10 Å, 2 Ta at 2.47 to 2.74 Å and 2 Rb at 3.44 to 3.81 Å. S10 and S11 have 1 As at 2.26 to 2.31 Å, 1 Ta at 2.49 to 2.54 Å (As–S–Ta 89 to 91°) and 3 Rb at 3.62 to 3.93 Å. The shortest Ta–Ta distance is 3.51 Å and Rb–Ta 3.98 Å.", "Formation energy: −0.885 eV per atom, from bcc Rb (space group Im-3m), bcc Ta (space group Im-3m), grey As (space group R-3m) and orthorhombic S₈ (space group Fddd).", "Magnetism: no moments survive from a start with parallel spins.", "Band gap (revPBE+D3): 1.82 eV, indirect, from Γ to a point near k = (0.83, 0, −0.58). The least direct gap is 1.90 eV, at a point near k = (0.65, 0.06, 0.39). Here k is in the reciprocal axes of the conventional cell."]}, "run_times": {"this_calculation": ["The learned potential PET-MAD, first guess at the structure, which DFT may not use (34 atoms): 19 s on 4 vCPUs (AMD EPYC).", "revPBE+D3 single point (34 atoms, 12 k-points, spin-polarised): 37 s on 4 vCPUs (AMD EPYC).", "revPBE+D3 single point (34 atoms, 48 k-points): 27 s on 16 vCPUs (AMD EPYC).", "revPBE+D3 relaxation (34 atoms, 12 k-points, 8 steps): 16 s on 16 vCPUs (AMD EPYC).", "revPBE+D3 single point with band energies, 3 runs (34 atoms, 12 k-points): from 26 s (bands at 44 k-points) to 34 s (bands at 59 k-points) on 16 vCPUs (AMD EPYC), summing to 88 s.", "s-dftd3, D3 dispersion energies at several volumes (34 atoms): 1 s on 4 vCPUs (Intel Xeon).", "Together these used 39 vCPU-minutes."]}}